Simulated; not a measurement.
{"formula": "Y2Mn3Sb3O14", "space_group": "C2/m", "property": "band gap", "method": {"name": "HSE06, without phonons or spin–orbit coupling, but for the values that name the coupling", "program": "dft", "known_error": "In our tests on 44 magnetic insulators of 3d metals, HSE06 missed the measured gap, mostly an edge of absorption, by 0.7 eV on average, and was usually too wide."}, "notes": ["The least direct gap is taken within one spin.", "HSE06's band edges were sought on its k-mesh, at points where the ground state's bands lie at or near their edges, and where its own levels pointed to a narrower gap. So a place that symmetry doesn't fix is usually taken from those bands, and is only rough.", "Excitations within a partly filled d shell can absorb light far below this gap.", "That is with the moments along c, and is only an estimate, since a magnet's band edges may be other states in the two methods.", "Coordinates of k are in the reciprocal axes of the conventional cell.", "The remaining notes are on the crystal's structure and ground state.", "r²SCAN+U can choose the wrong magnetic order, or give one to a crystal that really has none."], "caution": "The crystal's structure or ground state is in some doubt; see the notes after the results.", "structure": {"cell": {"a": 12.189, "b": 7.268, "c": 7.208, "beta": 123.96}, "sites": [["Y", "4e", 0.25, 0.25, 0], ["Mn", "2a", 0, 0, 0], ["Mn", "2c", 0, 0, 0.5], ["Mn", "2d", 0, 0.5, 0.5], ["Sb", "2b", 0, 0.5, 0], ["Sb", "4f", 0.25, 0.25, 0.5], ["O", "4i", 0.1163, 0, 0.8695], ["O", "4i", 0.1732, 0, 0.4385], ["O", "4i", 0.4072, 0, 0.1445], ["O", "8j", 0.123, 0.294, 0.1759], ["O", "8j", 0.1287, 0.304, 0.5887]], "relaxed_in": "r²SCAN+U (U = 1.7 eV on Mn)", "starting_structure": "a calculated one from the Alexandria database"}, "values": {"band_gap_eV": 2.81, "gap_type": "indirect", "valence_top_at": "zone-boundary point k = (1, 0, 0)", "conduction_bottom_at": "zone-boundary point k = (0.5, 0.5, 0)", "least_direct_gap_eV": 2.98, "least_direct_gap_at": "near k = (0.68, 0.32, −0.04)", "band_gap_with_spin_orbit_eV": 2.81, "sizes_of_the_largest_moments_within_atomic_spheres_μB": {"Mn": 4.34}}, "ground_state": {"method": "r²SCAN+U", "program": "dft", "energy_above_hull_meV_per_atom": 9, "band_gap_eV": 1.42, "band_gap_with_spin_orbit_eV": 1.42, "magnetic_order": "ferrimagnetic", "kind_of_order_is_decided_in_this_method": false}, "notes_on_the_results": {"notes": ["Both edges belong to the majority spin.", "Spin–orbit coupling doesn't change the gap in r²SCAN+U on this structure, and so is taken not to change HSE06's.", "The remaining notes are on the crystal's structure and ground state.", "The magnetic order is undecided, since the lowest states are too close to rank with confidence.", "The gap depends on the order: in r²SCAN+U and on the same k-points, another state, with opposed spins and no net moment, has a gap that is 0.08 eV wider."]}, "run_times": {"this_property": ["HSE06 single point with band energies (22 atoms, 3×3×3 k-mesh, bands at 7 k-points, spin-polarised): 60 s on 16 vCPUs (AMD EPYC)."]}}